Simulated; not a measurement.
{"material": "amorphous SiO₂/largely crystalline HfO₂ with an oxide layer of 50% Ca and 50% Ce, at 10.9×10¹⁴ cations/cm²", "family": "thinner and thicker dipole layers between amorphous silica and largely crystalline hafnia", "design": {"dopant": "Ca", "codopant": "Ce", "share": 50, "cations": 12}, "added_cations_1e14_per_cm2": {"Ca": 5.44, "Ce": 5.44}, "method": "Learned potentials made this structure. NEP89 quenched the two films, and PET-MAD relaxed them, and then, with every mass set to 25 u, melted the middle of the stack at 5000 K, held it at 3200 K for 4.5 ps, cooled it to 1400 K in 9 ps and then to 100 K, and relaxed it. r²SCAN at 500 eV (PAW, Γ point, dipole correction) then relaxed it for up to 12 steps, towards 0.12 eV/Å. Atoms tagged 0 stayed where the potentials put them, and those tagged 2 moved as one body. The undoped stacks' and crystalline oxides' values were calculated beforehand in the DFT code, with the same PAW files. A threshold shift is the vacuum step of a blank, which is the same stack with a layer of HfO₂, less this stack's. The blank's layer has as many cations as this one. What HSE06 adds to the blank is taken from a blank with eight. No cell was tested for whether bonds still join the silica to the hafnia.", "check_against_measurements": "At this dose the method failed its check. With La, Al and Y, mean shifts from the blank were 0.37 V off, where predicting no shift gives 0.29, though the three came out in the measured order. From the stack with no layer, which wasn't the check's zero, they were 0.20 V off. The measured values were interpolated or scaled from other doses, and the other elements and quantities are unchecked at this one. No measured shift was compared for Ca. No measured shift was compared for Ce.", "limits": "There is no silicon channel, gate metal or fixed charge, and the layer was put at the interface by hand. The potentials have no explicit long-range electrostatics. PET-MAD's energies favour large dipoles more than r²SCAN's do, so it probably exaggerates differences between layers. The slab's free faces can set its gap. The melt's height is fixed by an assumed volume for each oxide, which the added thickness mostly repeats.", "note": "This is one small glass. Its step scatters from glass to glass by 0.6 to 1.2 V, depending on the layer, so only the mean of many is a prediction. A state's shares are as the DFT code divides it among the atoms, and another division would give other shares.", "zero_of_the_shifts": "The blank only adds HfO₂ to HfO₂, which should shift nothing, yet its vacuum step lies 0.41 ± 0.05 V from that of the stack with no layer, for an unknown cause. So the zero of these shifts is unsure by about that much, and those from the blank were mostly more negative than the measured ones.", "threshold_shift_of_all_cells_V": {"mean": -0.842, "standard_error": 0.06, "cells": 122, "mean_from_the_stack_with_no_layer": -0.416}, "r2SCAN": {"vacuum_step_hafnia_less_silica_eV": -0.572, "slab_gap_eV": 1.149, "highest_filled_state_shares": {"O": 0.87, "Si": 0.02, "Hf": 0.0, "Ca": 0.01, "Ce": 0.1}, "lowest_empty_state_shares": {"O": 0.03, "Si": 0.0, "Hf": 0.0, "Ca": 0.0, "Ce": 0.97}, "threshold_shift_V": -0.513, "largest_force_left_eV_per_angstrom": 0.119, "dopants": {"Ca": {"effective_coordination_number": 4.94, "oxygen_bond_angstrom": 2.358, "share_of_its_oxygens_on_Si": 0.5, "share_of_its_oxygens_on_Hf": 0.42}, "Ce": {"effective_coordination_number": 5.02, "oxygen_bond_angstrom": 2.22, "share_of_its_oxygens_on_Si": 0.36, "share_of_its_oxygens_on_Hf": 0.5}}, "Si_O_Si_bridges": 41, "oxygens_on_one_Si": 14, "O_O_bonds": 0}, "structure_from_the_learned_potentials": {"cell_angstrom": [10.5, 10.5, 30.0], "elements": "O O O Si O O Si O O Si Si Si O O Si Si O Si O Si O Si Si Si O O Si O Si O O O Si Si O O Si O O Si O O Si O O O O O O O O O O Si O Si Si O O Si O O O O O O O O Si O O O O O O O Hf Hf Hf Hf Hf Hf O Hf O Hf O O O O Hf O Hf O O O Hf O O Hf O O O O O O Hf Hf O O O O Hf Hf O O O O O O O O O O Hf O O O O O Hf Hf Hf Hf O Hf O Hf O O O O O Hf O O O Ca Ce O O Ca Ca Ce Ce Ca Ca O O O O O O O O O Ca Ce Ce O O O O Ce", "tags": "100100001000001110111101111100100010100001000010111100110001100001110101211222212111111212221122221122111111212121212111212221212211222212121221111111111111111111111111111111", "positions_angstrom": [[9.954, 0.804, 17.623], [1.394, 6.51, 7.267], [8.62, 4.161, 5.009], [10.09, 7.517, 10.835], [8.257, 10.079, 8.549], [5.277, 7.773, 5.481], [3.845, 8.242, 6.049], [9.301, 0.424, 6.448], [4.908, 8.502, 9.878], [4.896, 7.31, 8.76], [1.675, 0.043, 8.635], [8.517, 4.153, 8.137], [9.757, 8.275, 7.181], [2.667, 0.768, 7.598], [8.465, 9.922, 10.153], [6.783, 1.617, 10.739], [8.372, 4.232, 12.201], [6.628, 7.547, 6.335], [4.41, 6.012, 9.538], [1.387, 2.852, 12.461], [3.931, 2.272, 9.692], [3.063, 7.093, 16.312], [4.367, 3.67, 6.052], [5.807, 9.398, 10.909], [0.881, 7.381, 11.768], [8.87, 6.652, 11.39], [7.969, 5.315, 11.097], [4.729, 1.561, 19.183], [2.022, 5.938, 5.884], [6.277, 7.185, 7.902], [9.807, 9.169, 10.713], [3.202, 4.806, 5.918], [3.911, 0.792, 6.587], [8.727, 9.536, 7.099], [6.5, 2.591, 9.451], [3.847, 7.892, 7.653], [2.604, 10.07, 16.141], [3.892, 2.138, 5.629], [4.679, 3.568, 7.641], [0.535, 7.675, 7.987], [0.061, 2.708, 6.178], [6.41, 5.788, 11.248], [7.195, 4.681, 5.68], [7.486, 8.92, 6.267], [1.434, 8.998, 8.231], [0.747, 5.16, 5.167], [4.689, 7.32, 16.02], [3.81, 9.864, 5.806], [10.499, 7.035, 9.352], [5.743, 0.41, 10.364], [7.33, 8.919, 10.759], [3.034, 2.196, 12.406], [7.202, 4.192, 7.218], [10.064, 4.243, 5.829], [6.414, 2.133, 12.203], [4.792, 5.708, 11.129], [5.148, 2.332, 8.57], [7.341, 6.294, 5.618], [0.371, 0.977, 8.434], [3.29, 3.017, 10.966], [2.21, 10.439, 10.145], [2.702, 7.331, 5.295], [9.688, 4.899, 7.28], [8.979, 2.593, 8.254], [5.714, 4.137, 5.202], [1.084, 4.023, 13.472], [1.703, 3.41, 10.887], [8.288, 4.846, 9.569], [9.943, 1.676, 7.302], [4.835, 6.899, 19.254], [5.21, 1.019, 7.583], [5.117, 9.388, 12.337], [10.006, 0.858, 24.991], [6.35, 1.452, 15.01], [10.234, 8.387, 14.236], [1.257, 3.251, 22.975], [3.009, 4.668, 23.456], [1.257, 2.006, 24.562], [8.262, 7.25, 24.566], [7.902, 4.067, 17.001], [6.509, 4.669, 23.455], [8.286, 3.154, 20.927], [9.828, 1.892, 20.726], [8.238, 8.305, 20.83], [4.29, 4.215, 11.379], [3.012, 0.366, 19.643], [6.494, 4.379, 21.333], [8.268, 8.5, 22.983], [10.047, 4.366, 21.279], [1.258, 5.779, 23.175], [10.01, 9.914, 23.469], [1.26, 8.5, 22.982], [1.307, 3.072, 20.803], [6.495, 5.475, 17.531], [10.013, 8.547, 24.945], [3.008, 8.548, 24.939], [8.258, 2.003, 24.561], [3.006, 3.301, 24.931], [3.028, 7.068, 21.058], [6.451, 5.643, 19.639], [10.007, 3.299, 24.936], [4.757, 0.53, 23.172], [10.049, 9.64, 21.334], [8.77, 0.564, 14.266], [6.481, 9.66, 21.278], [1.343, 6.918, 19.234], [4.749, 8.19, 20.91], [3.029, 5.682, 19.485], [4.76, 5.783, 23.168], [4.733, 4.351, 19.369], [6.506, 3.3, 24.926], [1.418, 4.297, 19.211], [3.006, 9.917, 23.465], [6.409, 0.271, 19.515], [3.013, 6.106, 24.984], [6.938, 4.214, 15.175], [8.26, 0.526, 23.176], [8.12, 4.281, 19.265], [1.37, 1.643, 19.284], [3.06, 1.852, 21.083], [3.008, 0.86, 24.987], [6.514, 7.11, 21.167], [1.256, 0.528, 23.178], [4.755, 3.256, 22.972], [6.508, 9.917, 23.464], [9.032, 2.756, 15.773], [6.51, 6.106, 24.983], [9.94, 7.169, 20.938], [8.264, 3.251, 22.974], [8.261, 5.779, 23.172], [10.212, 0.308, 19.558], [4.768, 2.983, 20.811], [4.756, 2.006, 24.556], [4.761, 7.252, 24.562], [10.009, 6.104, 24.988], [10.01, 4.666, 23.46], [9.6, 5.144, 17.192], [1.26, 7.251, 24.567], [2.988, 4.377, 21.278], [6.511, 8.548, 24.936], [3.023, 9.622, 21.331], [4.759, 8.505, 22.98], [6.506, 0.86, 24.985], [1.257, 8.195, 20.872], [0.391, 1.594, 12.608], [3.97, 10.234, 15.249], [2.582, 6.603, 14.856], [4.208, 8.116, 13.967], [7.952, 2.828, 13.827], [2.922, 0.466, 17.486], [2.378, 8.535, 16.643], [1.249, 2.175, 16.957], [6.125, 7.903, 17.569], [0.172, 10.115, 13.535], [8.28, 0.679, 16.35], [0.703, 6.192, 13.803], [4.708, 0.948, 13.368], [2.435, 9.353, 12.952], [8.304, 9.913, 19.426], [1.321, 9.587, 19.402], [6.687, 1.89, 20.742], [3.761, 2.936, 16.223], [7.969, 7.103, 19.132], [8.272, 0.917, 10.757], [1.34, 0.298, 15.442], [4.034, 6.8, 12.03], [4.834, 4.938, 16.057], [2.699, 8.595, 11.168], [10.037, 5.741, 19.149], [6.456, 10.19, 17.441], [3.02, 5.904, 17.399], [4.744, 9.529, 19.377], [7.143, 2.238, 17.638], [5.008, 1.477, 16.751]]}, "structure_after_r2SCAN": {"cell_angstrom": [10.5, 10.5, 30.0], "elements": "O O O Si O O Si O O Si Si Si O O Si Si O Si O Si O Si Si Si O O Si O Si O O O Si Si O O Si O O Si O O Si O O O O O O O O O O Si O Si Si O O Si O O O O O O O O Si O O O O O O O Hf Hf Hf Hf Hf Hf O Hf O Hf O O O O Hf O Hf O O O Hf O O Hf O O O O O O Hf Hf O O O O Hf Hf O O O O O O O O O O Hf O O O O O Hf Hf Hf Hf O Hf O Hf O O O O O Hf O O O Ca Ce O O Ca Ca Ce Ce Ca Ca O O O O O O O O O Ca Ce Ce O O O O Ce", "tags": "100100001000001110111101111100100010100001000010111100110001100001110101211222212111111212221122221122111111212121212111212221212211222212121221111111111111111111111111111111", "positions_angstrom": [[10.112, 0.815, 17.685], [1.394, 6.51, 7.267], [8.62, 4.161, 5.009], [10.092, 7.503, 10.831], [8.257, 10.079, 8.549], [5.277, 7.773, 5.481], [3.845, 8.242, 6.049], [9.301, 0.424, 6.448], [4.909, 8.5, 9.87], [4.896, 7.31, 8.76], [1.675, 0.043, 8.635], [8.517, 4.153, 8.137], [9.757, 8.275, 7.181], [2.667, 0.768, 7.598], [8.464, 9.921, 10.155], [6.779, 1.612, 10.73], [8.358, 4.181, 12.187], [6.628, 7.547, 6.335], [4.405, 6.01, 9.531], [1.367, 2.782, 12.452], [3.935, 2.268, 9.696], [3.178, 7.0, 16.319], [4.367, 3.67, 6.052], [5.803, 9.409, 10.892], [0.888, 7.387, 11.766], [8.872, 6.633, 11.382], [7.977, 5.283, 11.103], [4.897, 1.468, 19.216], [2.022, 5.938, 5.884], [6.277, 7.185, 7.902], [9.801, 9.147, 10.691], [3.202, 4.806, 5.918], [3.911, 0.792, 6.587], [8.727, 9.536, 7.099], [6.497, 2.602, 9.452], [3.847, 7.892, 7.653], [2.723, 9.987, 16.191], [3.892, 2.138, 5.629], [4.679, 3.568, 7.641], [0.535, 7.675, 7.987], [0.061, 2.708, 6.178], [6.412, 5.759, 11.232], [7.195, 4.681, 5.68], [7.486, 8.92, 6.267], [1.434, 8.998, 8.231], [0.747, 5.16, 5.167], [4.801, 7.235, 16.01], [3.81, 9.864, 5.806], [10.525, 7.02, 9.354], [5.758, 0.402, 10.309], [7.327, 8.925, 10.776], [3.039, 2.169, 12.412], [7.202, 4.192, 7.218], [10.064, 4.243, 5.829], [6.396, 2.093, 12.2], [4.798, 5.69, 11.115], [5.148, 2.332, 8.57], [7.341, 6.294, 5.618], [0.371, 0.977, 8.434], [3.28, 2.992, 10.974], [2.219, 10.416, 10.143], [2.702, 7.331, 5.295], [9.688, 4.899, 7.28], [8.979, 2.593, 8.254], [5.714, 4.137, 5.202], [1.063, 3.96, 13.459], [1.691, 3.351, 10.883], [8.29, 4.848, 9.563], [9.943, 1.676, 7.302], [4.99, 6.808, 19.275], [5.21, 1.019, 7.583], [5.088, 9.41, 12.307], [10.18, 0.757, 25.011], [6.436, 1.416, 14.996], [10.276, 8.265, 14.272], [1.431, 3.15, 22.995], [3.184, 4.568, 23.476], [1.431, 1.905, 24.583], [8.437, 7.15, 24.586], [8.054, 4.012, 17.001], [6.683, 4.569, 23.476], [8.459, 3.086, 20.949], [9.985, 1.814, 20.745], [8.405, 8.22, 20.841], [4.256, 4.215, 11.391], [3.186, 0.276, 19.688], [6.672, 4.297, 21.346], [8.442, 8.399, 23.004], [10.212, 4.288, 21.287], [1.433, 5.678, 23.196], [10.184, 9.814, 23.489], [1.435, 8.4, 23.003], [1.475, 2.992, 20.829], [6.645, 5.42, 17.534], [10.187, 8.446, 24.965], [3.182, 8.448, 24.959], [8.432, 1.903, 24.581], [3.181, 3.2, 24.951], [3.199, 6.971, 21.089], [6.619, 5.564, 19.648], [10.182, 3.199, 24.956], [4.932, 0.43, 23.192], [10.212, 9.55, 21.352], [8.84, 0.472, 14.321], [6.652, 9.574, 21.297], [1.519, 6.83, 19.263], [4.913, 8.094, 20.934], [3.19, 5.593, 19.507], [4.934, 5.682, 23.188], [4.905, 4.256, 19.381], [6.68, 3.199, 24.947], [1.576, 4.2, 19.219], [3.181, 9.816, 23.485], [6.577, 0.186, 19.553], [3.187, 6.005, 25.004], [7.06, 4.147, 15.178], [8.435, 0.426, 23.197], [8.281, 4.196, 19.255], [1.547, 1.551, 19.341], [3.24, 1.766, 21.118], [3.182, 0.76, 25.007], [6.684, 7.019, 21.186], [1.43, 0.428, 23.198], [4.93, 3.156, 22.992], [6.682, 9.817, 23.484], [9.129, 2.677, 15.763], [6.684, 6.006, 25.003], [10.103, 7.086, 20.939], [8.438, 3.15, 22.995], [8.435, 5.679, 23.192], [10.384, 0.229, 19.594], [4.943, 2.9, 20.828], [4.931, 1.906, 24.577], [4.936, 7.152, 24.582], [10.183, 6.004, 25.008], [10.184, 4.565, 23.48], [9.762, 5.044, 17.188], [1.434, 7.151, 24.587], [3.156, 4.289, 21.288], [6.685, 8.448, 24.956], [3.201, 9.523, 21.35], [4.934, 8.404, 23.0], [6.68, 0.759, 25.005], [1.427, 8.1, 20.89], [0.392, 1.514, 12.589], [4.066, 10.147, 15.265], [2.658, 6.559, 14.862], [4.295, 8.062, 13.974], [8.004, 2.702, 13.833], [3.073, 0.38, 17.526], [2.51, 8.448, 16.685], [1.444, 2.157, 17.035], [6.21, 7.85, 17.594], [0.246, 10.026, 13.637], [8.429, 0.627, 16.429], [0.768, 6.144, 13.821], [4.723, 0.947, 13.423], [2.48, 9.292, 12.978], [8.472, 9.839, 19.423], [1.488, 9.502, 19.429], [6.872, 1.812, 20.743], [3.864, 2.847, 16.236], [8.128, 7.029, 19.146], [8.273, 0.917, 10.756], [1.448, 0.213, 15.508], [4.061, 6.8, 12.016], [4.986, 4.849, 16.08], [2.725, 8.582, 11.186], [10.197, 5.658, 19.161], [6.603, 10.142, 17.449], [3.163, 5.809, 17.403], [4.924, 9.432, 19.387], [7.261, 2.188, 17.636], [5.137, 1.398, 16.784]]}, "run_times": ["melt and quench of 2 cells with the learned potential PET-MAD, 64 runs (174 atoms): 2,897 to 6,172 s each on 4 vCPUs (AMD EPYC, Intel Xeon).", "r²SCAN relaxation, 128 runs (174 atoms): 492 to 6,508 s each on 16 vCPUs (AMD EPYC, Intel Xeon).", "HSE06 single point, 3 runs (174 atoms): 1,021 to 1,399 s each on 16 vCPUs (Intel Xeon)."]}